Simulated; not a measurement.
{"formula": "Ca2Au4ZnGa3", "space_group": "P-4m2", "property": "Bader charges", "method": {"name": "r²SCAN, with Bader's analysis of the density", "program": "our DFT code", "known_error": "In our tests on over 100 crystals, our DFT code's and VASP's mean charges of an element differed by 0.01 e in the median, and by about 0.3 e at most, in perchlorates, where our DFT code's match a calculation with all the electrons."}, "notes": ["Sites are numbered by element in the order of the structure's list, and are given only where an element's atoms differ by 0.05 e or more.", "A Bader charge is not an oxidation state: in a salt it's usually smaller, and in an alloy it also counts how the atoms share the space.", "Our own script averages the atoms' charges, and gives any maximum of the density on a bond between two like atoms of a non-metal or metalloid to those atoms.", "Electrons between the atoms, as in an electride, count as an atom's unless the density has a maximum there.", "The values leave out spin–orbit coupling."], "values": {"mean_charges_e": {"Ca": 1.47, "Au": -1.08, "Zn": 0.32, "Ga": 0.35}, "charges_of_unlike_sites_e": {"Au1": -0.86, "Au2": -0.85, "Au3": -1.3}, "mean_basin_volumes_Å3": {"Ca": 14.5, "Au": 26.9, "Zn": 15.5, "Ga": 16.7}}, "structure": {"cell": {"a": 4.333, "c": 10.761}, "sites": [["Ca", "2g", 0, 0.5, 0.2494], ["Au", "1a", 0, 0, 0], ["Au", "1b", 0.5, 0.5, 0], ["Au", "2g", 0, 0.5, 0.6354], ["Zn", "1c", 0.5, 0.5, 0.5], ["Ga", "1d", 0, 0, 0.5], ["Ga", "2g", 0, 0.5, 0.868]], "relaxed_in": "r²SCAN", "starting_structure": "a calculated one from the Alexandria database"}, "ground_state": {"method": "r²SCAN", "program": "our DFT code", "energy_above_hull_meV_per_atom": 2, "magnetic_order": "none"}, "run_times": {"this_property": ["Our DFT code, r²SCAN single point with Bader charges (10 atoms, 432 k-points): 46 s on 4 vCPUs (AMD EPYC)."]}}